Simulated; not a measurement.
{"material": "amorphous SiO₂/largely crystalline HfO₂ with an oxide layer of 50% Mo and 50% Pr", "family": "dipole layers between amorphous silica and largely crystalline hafnia", "design": {"dopant": "Pr", "codopant": "Mo", "share": 50}, "added_cations_1e14_per_cm2": {"Mo": 3.63, "Pr": 3.63}, "method": "Learned potentials made this structure. NEP89 quenched the two films, and PET-MAD relaxed them, and then, with every mass set to 25 u, melted the middle of the stack at 5000 K, held it at 3200 K for 4.5 ps, cooled it to 1400 K in 9 ps and then to 100 K, and relaxed it. r²SCAN in our DFT code at 500 eV (PAW, Γ point, dipole correction) then relaxed it for up to 12 steps, towards 0.12 eV/Å. Atoms tagged 0 stayed where the potentials put them, and those tagged 2 moved as one body. The undoped stacks' and crystalline oxides' values were calculated beforehand in our DFT code, with the same PAW files. A threshold shift is the vacuum step of a blank, which is the same stack with a layer of HfO₂, less this stack's. The learned potential is poor for open 4f shells, so it melted La in place of Pr, and only the DFT relaxation tells the two apart. There Pr is trivalent, with its 4f electrons held in the core, so their levels are left out of the gap.", "check_against_measurements": "This method missed its check: for six elements, differences between mean shifts were 0.32 V off, where 0.25 was allowed and predicting no change gives 0.44. That supports a large change's direction, and not its size. The other quantities are unchecked. No measured shift was compared for Mo. No measured shift was compared for Pr.", "limits": "There is no silicon channel, gate metal or fixed charge, and the layer was put at the interface by hand. The potentials have no explicit long-range electrostatics. PET-MAD's energies favour large dipoles more than r²SCAN's do, so it probably exaggerates differences between layers. The slab's free faces can set its gap. The melt's height is fixed by an assumed volume for each oxide, which the added thickness mostly repeats.", "note": "This is one small glass. Its step scatters from glass to glass by 0.6 to 1.2 V, depending on the layer, so only the mean of many is a prediction. A state's shares are as our DFT code divides it among the atoms, and another division would give other shares.", "caution": "Some of these results are doubtful; see the notes after them.", "zero_of_the_shifts": "The blank only adds HfO₂ to HfO₂, which should shift nothing, yet its vacuum step lies 0.26 ± 0.05 V from that of the stack with no layer, for an unknown cause. So the zero of these shifts is unsure by about that much, and those from the blank were mostly more negative than the measured ones.", "threshold_shift_of_all_cells_V": {"mean": -0.447, "standard_error": 0.077, "cells": 127, "mean_from_the_stack_with_no_layer": -0.185}, "r2SCAN": {"vacuum_step_hafnia_less_silica_eV": -1.708, "slab_gap_eV": 1.884, "highest_filled_state_shares": {"Si": 0.04, "O": 0.94, "Hf": 0.0, "Pr": 0.01, "Mo": 0.01}, "lowest_empty_state_shares": {"Si": 0.0, "O": 0.39, "Hf": 0.03, "Pr": 0.0, "Mo": 0.58}, "threshold_shift_V": -0.145, "largest_force_left_eV_per_angstrom": 0.117, "dopants": {"Mo": {"effective_coordination_number": 4.14, "oxygen_bond_angstrom": 1.813, "share_of_its_oxygens_on_Si": 0.06, "share_of_its_oxygens_on_Hf": 0.61}, "Pr": {"effective_coordination_number": 5.6, "oxygen_bond_angstrom": 2.408, "share_of_its_oxygens_on_Si": 0.38, "share_of_its_oxygens_on_Hf": 0.52}}, "Si_O_Si_bridges": 44, "oxygens_on_one_Si": 8, "O_O_bonds": 0}, "structure_from_the_learned_potentials": {"cell_angstrom": [10.5, 10.5, 30.0], "elements": "Si Si Si O O O O O Si O O O O O O O O O Si O Si O O O Si O O O O O Si O Si O O Si Si O Si Si Si O O O Si O O O Si O O Si O Si Si O O O O O O O O Si O O O Si Si O Si Si Hf O O Hf Hf O Hf O O O O O O Hf O Hf O Hf Hf O O Hf Hf O O O O Hf O O Hf O O O O Hf Hf Hf O Hf O O O O O Hf O O O O O Hf O Hf Hf O Hf O O O Hf O Hf O O O O O Hf O O O O O O O Pr O Pr O O O Mo Mo Mo O O Mo O O O Pr O O O O Pr O", "tags": "10100011001001011011010010101011010110001111011001101101000110010101100012212221222112122222121212221112112111221111212111212122111122222121112111111111111111111111111111", "positions_angstrom": [[4.426, 5.178, 11.811], [5.356, 6.507, 5.818], [5.5, 1.618, 9.187], [4.18, 5.397, 5.657], [1.628, 4.806, 5.586], [1.114, 8.47, 7.752], [4.219, 5.092, 10.161], [4.676, 3.66, 12.452], [8.049, 5.33, 6.03], [6.78, 2.412, 8.483], [7.81, 1.098, 12.291], [6.089, 2.103, 5.966], [2.906, 4.525, 7.882], [2.785, 1.74, 12.439], [0.042, 10.028, 5.954], [8.785, 3.372, 11.59], [5.678, 6.052, 12.2], [6.75, 5.894, 5.225], [3.058, 5.573, 9.124], [6.245, 0.496, 10.123], [1.043, 8.726, 6.16], [5.608, 7.973, 9.656], [2.514, 9.02, 5.601], [9.442, 9.755, 8.286], [0.311, 1.788, 9.447], [4.476, 9.098, 7.504], [6.443, 9.31, 12.227], [7.927, 3.803, 6.538], [1.199, 10.004, 12.501], [8.487, 1.21, 6.735], [9.838, 4.271, 10.733], [1.513, 1.195, 10.346], [0.017, 8.71, 8.91], [0.042, 1.745, 12.588], [3.513, 2.834, 5.944], [1.428, 0.995, 11.966], [9.126, 1.786, 11.697], [0.571, 7.324, 5.5], [4.574, 1.642, 6.318], [4.758, 7.742, 8.338], [4.244, 2.215, 11.892], [9.46, 1.226, 10.21], [4.474, 2.27, 10.283], [5.335, 1.193, 12.554], [0.358, 5.767, 5.939], [0.267, 3.381, 9.731], [0.787, 9.113, 10.224], [5.62, 6.753, 7.401], [9.351, 6.058, 8.464], [0.194, 5.072, 11.837], [8.902, 5.133, 9.717], [4.083, 9.208, 5.924], [1.714, 5.8, 10.008], [1.547, 5.977, 11.625], [9.804, 0.37, 7.158], [9.575, 7.438, 9.243], [4.896, 7.964, 5.199], [0.142, 5.61, 7.56], [4.504, 1.344, 7.922], [2.687, 1.147, 17.171], [1.758, 3.025, 15.401], [0.369, 1.413, 7.862], [4.37, 0.25, 5.5], [3.297, 3.356, 15.837], [9.456, 5.36, 5.203], [1.245, 7.444, 12.157], [3.315, 7.041, 8.505], [0.363, 8.755, 11.784], [6.456, 0.282, 11.738], [8.207, 6.273, 7.351], [3.06, 4.377, 6.258], [7.349, 2.369, 6.947], [1.082, 5.273, 20.608], [9.907, 5.21, 24.745], [6.41, 8.017, 24.8], [8.237, 10.427, 20.657], [1.16, 9.168, 24.369], [9.909, 10.46, 24.746], [8.158, 3.917, 24.374], [2.809, 0.991, 21.095], [1.159, 7.698, 22.978], [1.157, 5.174, 22.787], [2.908, 5.21, 24.74], [1.033, 1.201, 19.167], [8.361, 1.185, 19.089], [2.909, 1.334, 23.27], [2.742, 8.975, 20.218], [8.161, 9.167, 24.373], [6.406, 2.767, 24.801], [6.408, 1.331, 23.276], [1.158, 3.918, 24.368], [8.156, 2.446, 22.987], [2.95, 5.967, 21.112], [2.91, 6.584, 23.27], [8.146, 5.066, 20.66], [4.667, 10.423, 22.788], [3.418, 6.63, 18.192], [2.91, 8.02, 24.796], [4.664, 5.174, 22.789], [4.659, 3.918, 24.371], [9.878, 6.454, 21.118], [1.016, 6.72, 19.183], [9.779, 7.79, 19.335], [8.159, 7.697, 22.984], [4.51, 0.966, 19.008], [6.574, 3.843, 20.909], [8.158, 5.171, 22.79], [4.918, 5.648, 17.006], [6.459, 7.43, 19.086], [2.814, 2.274, 18.963], [4.661, 7.698, 22.982], [9.906, 1.332, 23.273], [9.552, 5.571, 16.912], [9.9, 1.168, 21.123], [6.445, 6.441, 21.111], [8.367, 3.879, 18.764], [8.158, 10.422, 22.791], [4.79, 5.036, 20.748], [6.408, 5.208, 24.747], [3.542, 9.247, 17.606], [5.67, 10.414, 16.167], [5.847, 7.374, 17.19], [1.157, 10.423, 22.786], [10.003, 2.539, 19.414], [9.912, 8.019, 24.796], [4.546, 10.334, 20.642], [4.662, 9.168, 24.371], [1.156, 2.447, 22.979], [1.116, 10.29, 20.573], [5.598, 5.371, 18.883], [6.386, 0.792, 21.054], [9.929, 2.665, 17.242], [6.41, 6.581, 23.274], [4.659, 2.448, 22.981], [9.908, 6.583, 23.272], [6.409, 10.458, 24.749], [2.91, 10.46, 24.739], [8.628, 1.078, 15.026], [2.907, 2.77, 24.794], [0.82, 9.157, 18.68], [10.406, 2.074, 15.419], [4.032, 3.363, 20.137], [9.909, 2.769, 24.798], [6.843, 4.831, 16.47], [7.024, 2.254, 16.814], [9.352, 8.405, 17.139], [9.3, 8.577, 11.887], [7.866, 9.021, 19.217], [6.74, 2.445, 14.601], [8.252, 6.454, 19.137], [6.211, 2.579, 19.001], [1.676, 7.815, 16.651], [9.845, 3.931, 20.864], [3.642, 3.526, 17.475], [3.904, 0.303, 16.151], [0.286, 8.815, 16.11], [2.516, 8.139, 18.489], [4.041, 4.744, 15.39], [10.383, 8.309, 14.565], [8.535, 4.236, 16.837], [9.9, 9.134, 20.832], [3.089, 9.954, 14.948], [2.903, 5.499, 12.35], [7.192, 7.502, 11.186], [0.341, 0.145, 16.081], [8.963, 3.628, 15.112], [5.313, 8.682, 20.028], [1.337, 3.714, 19.35], [7.915, 0.03, 16.947], [4.272, 2.073, 15.325]]}, "structure_after_r2SCAN": {"cell_angstrom": [10.5, 10.5, 30.0], "elements": "Si Si Si O O O O O Si O O O O O O O O O Si O Si O O O Si O O O O O Si O Si O O Si Si O Si Si Si O O O Si O O O Si O O Si O Si Si O O O O O O O O Si O O O Si Si O Si Si Hf O O Hf Hf O Hf O O O O O O Hf O Hf O Hf Hf O O Hf Hf O O O O Hf O O Hf O O O O Hf Hf Hf O Hf O O O O O Hf O O O O O Hf O Hf Hf O Hf O O O Hf O Hf O O O O O Hf O O O O O O O Pr O Pr O O O Mo Mo Mo O O Mo O O O Pr O O O O Pr O", "tags": "10100011001001011011010010101011010110001111011001101101000110010101100012212221222112122222121212221112112111221111212111212122111122222121112111111111111111111111111111", "positions_angstrom": [[4.43, 5.208, 11.787], [5.356, 6.507, 5.818], [5.492, 1.628, 9.174], [4.18, 5.397, 5.657], [1.628, 4.806, 5.586], [1.114, 8.47, 7.752], [4.213, 5.098, 10.15], [4.691, 3.68, 12.425], [8.049, 5.33, 6.03], [6.78, 2.412, 8.483], [7.744, 1.126, 12.21], [6.089, 2.103, 5.966], [2.906, 4.525, 7.882], [2.746, 1.809, 12.403], [0.042, 10.028, 5.954], [8.771, 3.371, 11.57], [5.701, 6.054, 12.184], [6.75, 5.894, 5.225], [3.046, 5.576, 9.116], [6.187, 0.473, 10.1], [1.043, 8.726, 6.16], [5.614, 7.975, 9.648], [2.514, 9.02, 5.601], [9.442, 9.755, 8.286], [0.304, 1.795, 9.435], [4.476, 9.098, 7.504], [6.386, 9.327, 12.254], [7.927, 3.803, 6.538], [1.185, 10.024, 12.474], [8.487, 1.21, 6.735], [9.841, 4.272, 10.733], [1.501, 1.195, 10.329], [0.017, 8.71, 8.91], [0.008, 1.758, 12.569], [3.513, 2.834, 5.944], [1.413, 1.012, 11.943], [9.09, 1.782, 11.658], [0.571, 7.324, 5.5], [4.574, 1.642, 6.318], [4.758, 7.742, 8.338], [4.211, 2.247, 11.854], [9.449, 1.226, 10.185], [4.466, 2.301, 10.257], [5.286, 1.209, 12.518], [0.358, 5.767, 5.939], [0.261, 3.385, 9.728], [0.808, 9.11, 10.209], [5.62, 6.753, 7.401], [9.351, 6.058, 8.464], [0.213, 5.038, 11.852], [8.909, 5.142, 9.726], [4.083, 9.208, 5.924], [1.7, 5.801, 10.001], [1.538, 5.985, 11.615], [9.804, 0.37, 7.158], [9.576, 7.437, 9.24], [4.896, 7.964, 5.199], [0.142, 5.61, 7.56], [4.504, 1.344, 7.922], [2.554, 1.365, 16.852], [1.638, 3.232, 15.096], [0.369, 1.413, 7.862], [4.37, 0.25, 5.5], [3.165, 3.599, 15.529], [9.456, 5.36, 5.203], [1.186, 7.443, 12.139], [3.315, 7.041, 8.505], [0.343, 8.777, 11.756], [6.401, 0.279, 11.709], [8.207, 6.273, 7.351], [3.06, 4.377, 6.258], [7.349, 2.369, 6.947], [0.956, 5.505, 20.275], [9.775, 5.432, 24.412], [6.278, 8.239, 24.468], [8.113, 10.645, 20.34], [1.029, 9.39, 24.037], [9.777, 10.682, 24.414], [8.026, 4.14, 24.042], [2.681, 1.226, 20.76], [1.027, 7.921, 22.646], [1.025, 5.396, 22.454], [2.776, 5.433, 24.408], [0.905, 1.431, 18.838], [8.231, 1.401, 18.781], [2.777, 1.557, 22.938], [2.624, 9.217, 19.897], [8.029, 9.39, 24.041], [6.274, 2.99, 24.469], [6.276, 1.554, 22.943], [1.026, 4.141, 24.036], [8.024, 2.669, 22.655], [2.82, 6.193, 20.791], [2.778, 6.807, 22.938], [8.022, 5.289, 20.322], [4.535, 10.646, 22.456], [3.329, 6.857, 17.944], [2.778, 8.243, 24.464], [4.532, 5.397, 22.456], [4.527, 4.14, 24.039], [9.751, 6.688, 20.791], [0.893, 6.941, 18.859], [9.66, 8.013, 19.02], [8.028, 7.92, 22.652], [4.389, 1.167, 18.648], [6.439, 4.096, 20.628], [8.026, 5.393, 22.458], [4.813, 5.88, 16.67], [6.338, 7.652, 18.767], [2.687, 2.513, 18.633], [4.529, 7.921, 22.65], [9.775, 1.554, 22.941], [9.383, 5.727, 16.599], [9.771, 1.4, 20.794], [6.309, 6.675, 20.773], [8.214, 4.096, 18.469], [8.026, 10.644, 22.459], [4.656, 5.266, 20.408], [6.276, 5.431, 24.415], [3.465, 9.468, 17.303], [5.623, 10.729, 15.904], [5.734, 7.606, 16.878], [1.025, 10.646, 22.454], [9.878, 2.775, 19.082], [9.78, 8.242, 24.464], [4.417, 10.567, 20.306], [4.53, 9.39, 24.039], [1.025, 2.669, 22.647], [0.984, 10.525, 20.237], [5.492, 5.568, 18.541], [6.254, 1.038, 20.717], [9.801, 2.863, 16.938], [6.278, 6.804, 22.942], [4.527, 2.671, 22.649], [9.776, 6.805, 22.94], [6.277, 10.68, 24.417], [2.778, 10.683, 24.407], [8.524, 1.237, 14.782], [2.775, 2.993, 24.462], [0.703, 9.386, 18.365], [10.278, 2.284, 15.103], [3.938, 3.575, 19.802], [9.777, 2.992, 24.466], [6.686, 5.045, 16.107], [6.961, 2.538, 16.577], [9.225, 8.635, 16.842], [9.271, 8.655, 11.796], [7.734, 9.243, 18.914], [6.61, 2.593, 14.342], [8.136, 6.686, 18.812], [6.09, 2.793, 18.751], [1.584, 8.027, 16.368], [9.724, 4.167, 20.541], [3.502, 3.76, 17.164], [3.83, 0.54, 15.9], [0.175, 9.019, 15.83], [2.418, 8.368, 18.174], [3.874, 4.997, 15.081], [10.293, 8.447, 14.304], [8.351, 4.4, 16.518], [9.775, 9.367, 20.514], [3.079, 10.188, 14.661], [2.915, 5.544, 12.328], [7.178, 7.55, 11.197], [0.265, 0.333, 15.734], [8.809, 3.791, 14.795], [5.189, 8.92, 19.699], [1.217, 3.941, 19.038], [7.805, 0.259, 16.697], [4.177, 2.322, 15.067]]}, "notes_on_the_results": {"known_limit": "Where our DFT code holds a lanthanide's 4f shell in the core, it uses pslibrary's PAW files with an added f projector. That projector was set by agreement with VASP, so a repeat in VASP isn't wholly independent. "}, "run_times": ["melt and quench of 2 cells with the learned potential PET-MAD, 64 runs (170 atoms): 4,188 to 8,327 s each on 4 vCPUs (AMD EPYC).", "r²SCAN relaxation in our DFT code, 128 runs (170 atoms): 178 to 1,289 s each on 16 vCPUs (AMD EPYC, Intel Xeon).", "HSE06 single point in our DFT code, 4 runs (170 atoms): 519 to 1,327 s each on 16 vCPUs (AMD EPYC, Intel Xeon)."]}